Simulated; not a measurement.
{"formula": "BaMn2Ga9", "space_group": "P6/mmm", "property": "magnetocrystalline anisotropy and orbital moments", "method": {"name": "r²SCAN with spin–orbit coupling, in the projected form, by second variation, summed by tetrahedra", "program": "dft", "known_error": "On 20 ferromagnetic metals in our tests, given their measured structures and orders, it had the measured easy direction for 16 and the anisotropy constant within a factor of two for 10, but another order can reverse its sign. r²SCAN has no unique form for spins that can tilt. On 60 random magnets with small cells, in the DFT code but with smearing, older PAW data and coarser k-meshes, the spin–orbit part in its multicollinear form, which we trust less, differed from the projected form's by a median of 21%, and had the other sign for 6. In the projected form, second variation came within 10% of self-consistent runs for 56 of the 58 of those that had both."}, "notes": ["The anisotropy is for 0 K, and includes the dipolar energy. We haven't tested the orbital moments against measurements.", "The remaining notes are on the crystal's structure and ground state.", "r²SCAN can give a metal moments that are too large, or that the real one lacks, and can choose the wrong order."], "structure": {"cell": {"a": 8.14, "c": 3.932}, "sites": [["Ba", "1a", 0, 0, 0], ["Mn", "2c", "1/3", "2/3", 0], ["Ga", "3f", 0.5, 0, 0], ["Ga", "6m", 0.2098, 0.4196, 0.5]], "relaxed_in": "r²SCAN", "starting_structure": "a calculated one, made by putting other elements into a structure from the Materials Project or the Crystallography Open Database and relaxing it with the learned potential PET-OMat"}, "values": {"anisotropy_constant_MJ_per_m3": -0.038, "anisotropy_energy_meV_per_magnetic_atom": -0.027, "easy_plane_at_right_angles_to": "c", "direction_is_clear_of_the_k_point_error": false, "orbital_moments_μB": {"spins along c": {"Mn": 0.013}, "spins along a": {"Mn": 0.018}}}, "ground_state": {"method": "r²SCAN", "program": "dft", "energy_above_hull_meV_per_atom": 86, "magnetic_order": "antiferromagnetic"}, "notes_on_the_results": {"notes": ["In the calculated order, spins are parallel out to 3.93 Å, and opposed in all of the Mn–Mn pairs at 4.70 Å and in all at 6.13 Å. The real crystal's pattern can be another.", "Spin–orbit coupling is added to the collinear state by second variation. In r²SCAN the spin moments within atomic spheres are Mn ±2.53 μB.", "The spins come out lying in the plane at right angles to c. Along c they cost 0.0265 meV per magnetic atom more, so K = −0.0377 MJ/m³, to within about 0.0246 from the k-points and how they are summed. K is too near its error, so which direction is easier isn't settled.", "In meV per magnetic atom, the energy along a less that along c is made of −0.052 from spin–orbit coupling in second variation with smearing, +0.003 from removing the smearing and +0.022 from the dipolar fields between the atoms (without a sample's shape). Half the change in each element's spin–orbit energy is Ba −0.006, Mn −0.001, Ga −0.046. That splits what two elements cause together equally between them, and would add up to the first part if second order were exact.", "Orbital moments are means over a site's atoms, projected on orthogonalised (Löwdin) atomic orbitals, in second variation, and positive where parallel to the atom's spin.", "The dipolar part is summed over the spin density of the run without spin–orbit coupling. It leaves out each atom's field on itself, taking an atom to be all the points that lie nearest to it. With touching spheres as the atoms, it would be +0.026 meV per magnetic atom, in place of +0.022.", "In its projected form, r²SCAN sees the spin density only along the direction that is being tested, so a tilt of the spins away from that direction has no exchange field.", "The finest k-mesh has 6,750 points. The directions' energies are summed on it by tetrahedra, which have no smearing but converge more slowly with the k-mesh. The density, the spin and orbital moments and the elements' shares have a Gaussian smearing of 0.1 eV. The PAW data and the cutoff, of 528 eV, are the defaults of the DFT code."]}, "run_times": {"this_property": ["r²SCAN single point (12 atoms, 250 k-points, spin-polarised): 42 s on 4 vCPUs (Intel Xeon).", "NumPy and SciPy, dipolar sum over the spin density: 10 s on 4 vCPUs (Intel Xeon).", "r²SCAN single point with force-theorem magnetic anisotropy, continued from the converged state, 2 runs (12 atoms, 250 k-points, spin-polarised): 5.5 min (2,000-point k-mesh for the non-self-consistent bands) and 12 min (6,750-point k-mesh for the non-self-consistent bands) on 4 vCPUs (Intel Xeon).", "Together these used 75 vCPU-minutes."]}}